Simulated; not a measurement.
{"formula": "Mg3Al2Si3O12", "space_group": "Ia-3d", "property": "relaxed structure and ground state", "method": {"name": "r²SCAN+rVV10", "program": "dft", "in_general": "The crystal is relaxed with density functional theory in a plane-wave PAW code, using r²SCAN+rVV10, with spin. That is r²SCAN, a meta-GGA functional, with the nonlocal rVV10 term for dispersion forces. DFT starts from a learned potential's guess (PET-MAD or PET-OMat) where that lies near the starting structure, and from the starting structure too where the guess goes far. A few collinear magnetic orders are tried wherever a moment survives, and the relaxation keeps the starting symmetry unless such an order lowers it. All this is at 0 K, for perfectly ordered crystals, without zero-point energy, spin–orbit coupling or a Hubbard U."}, "structure": {"cell": {"a": 11.423}, "sites": [["Mg", "24c", 0.125, 0, 0.25], ["Al", "16a", 0, 0, 0], ["Si", "24d", 0.375, 0, 0.25], ["O", "96h", 0.0329, 0.5511, 0.3468]], "relaxed_in": "r²SCAN+rVV10", "starting_structure": "a measured one from the Crystallography Open Database", "before_relaxation": {"space_group": "Ia-3d", "cell": {"a": 11.454}, "sites": [["Mg", "24c", 0.125, 0, 0.25], ["Al", "16a", 0, 0, 0], ["Si", "24d", 0.375, 0, 0.25], ["O", "96h", 0.0329, 0.5503, 0.3467]]}}, "values": {"volume_Å3_per_atom": 9.32, "density_g_per_cm3": 3.59, "formation_energy_eV_per_atom": -3.169, "cohesive_energy_eV_per_atom": 6.25, "band_gap_eV": 6.04, "least_direct_gap_eV": 6.1, "magnetic_order": "none"}, "measured": ["Measured at 300 K: a = 11.454 Å (Pavese et al., American Mineralogist 80, 457, 1995; COD 9001685). The relaxed volume is 0.8% smaller. In the measured cell, the relaxed fractional coordinates put every atom within 0.01 Å of its measured place."], "notes_on_the_results": {"notes": ["Relaxed Mg₃Al₂Si₃O₁₂: space group Ia-3d, 80 atoms in the primitive cell, 9.32 Å³ per atom, 3.59 g/cm³", "Neighbours: Mg has 8 O (4 at 2.19 and 4 at 2.33 Å). Al has 6 O at 1.88 Å [AlO₆ octahedron]. Si has 4 O at 1.63 Å [SiO₄ tetrahedron, angles 100 to 114°]. O has 1 Si at 1.63 Å, 1 Al at 1.88 Å (Si–O–Al 130°) and 2 Mg at 2.19 and 2.33 Å. The shortest Mg–Si distance is 2.86 Å, Mg–Al 3.19 Å, Al–Si 3.19 Å, Mg–Mg 3.50 Å and Si–Si 3.50 Å.", "Formation energy: −3.169 eV per atom, from hcp Mg (space group P6_3/mmc), fcc Al (space group Fm-3m), Si (space group Fd-3m) and O₂ molecules.", "Magnetism: no moments survive from a start with parallel spins.", "Band gap (r²SCAN+rVV10): 6.04 eV, indirect, from H to Γ. The least direct gap is 6.10 eV, at Γ."]}, "run_times": {"this_calculation": ["The learned potential PET-MAD, first guess at the structure, which DFT may not use (80 atoms): 13 s on 4 vCPUs (Intel Xeon).", "r²SCAN+rVV10 single point, 2 runs (80 atoms): 11 s (4×4×4 k-mesh) and 41 s (3×3×3 k-mesh, spin-polarised) on 16 vCPUs (AMD EPYC).", "r²SCAN+rVV10 relaxation (80 atoms, 3×3×3 k-mesh, 5 steps): 11 s on 16 vCPUs (AMD EPYC).", "r²SCAN+rVV10 single point with band energies, 3 runs (80 atoms, 3×3×3 k-mesh): from 13 s (bands at 11 k-points) to 17 s (bands at 22 k-points) on 16 vCPUs (AMD EPYC), summing to 47 s.", "Together these used 30 vCPU-minutes."]}}